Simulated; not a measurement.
{"formula": "YCu2", "space_group": "P6/mmm", "property": "the elastic constants, and the bulk, shear and Young's moduli", "method": {"name": "small strains, starting from the crystal as relaxed in BLYP", "program": "our DFT code", "run_in": "BLYP", "as_run": ["Our DFT code strained the relaxed crystal, in BLYP."], "in_general": "The cell is strained slightly along each independent direction, its atoms are relaxed, and the elastic constants are read from the stresses, in the ground state's own method and magnetic order. The moduli are Hill's means for a dense polycrystal at 0 K. They say how a perfect crystal gives at first, and nothing of when it yields or breaks. Our DFT code, VASP or ABINIT gives the forces and stresses, and our own scripts fit the constants to them. Outside our DFT code they also relax the atoms, and they correct VASP's stress for its cutoff."}, "notes": ["Our DFT code strained the relaxed crystal, in BLYP."], "values": {"bulk_modulus_in_GPa": 74, "shear_modulus_in_GPa": 19, "Young's_modulus_in_GPa": 52}, "structure": {"cell": {"a": 4.287, "c": 3.657}, "sites": [["Y", "1a", 0, 0, 0], ["Cu", "2d", "1/3", "2/3", 0.5]], "relaxed_in": "BLYP", "starting_structure": "a measured one from the Crystallography Open Database"}, "notes_on_the_results": {"notes": ["Elastic constants in GPa (atoms relaxed under strains of about 2%, x along a and y in the plane of a and b): C₁₁ = 113, C₁₂ = 83.4, C₁₃ = 51.0, C₃₃ = 89.8, C₄₄ = 19.0.", "A polycrystal, by Hill's mean: bulk modulus 74.3 GPa, shear modulus 18.6 GPa, Young's modulus 51.6 GPa, Poisson's ratio 0.38."]}, "run_times": {"this_calculation": ["Our DFT code, BLYP relaxation in a fixed cell for the elastic constants, 2 runs (3 atoms, 5,780 k-points, 1 step): 10 to 11 s each on 4 vCPUs (Intel Xeon).", "Our DFT code, BLYP relaxation in a fixed cell for the elastic constants, 2 runs (3 atoms, 5,780 k-points, 3 steps): 15 to 16 s each on 16 vCPUs (AMD EPYC).", "Together these used 9.7 vCPU-minutes."]}}